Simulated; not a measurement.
{"formula": "Ta6WFe5", "space_group": "Cmmm", "property": "orbital make-up of the electronic states", "method": {"name": "r²SCAN, with Löwdin's projections of the states", "program": "our DFT code", "known_error": "In our tests on 61 crystals, our DFT code and VASP agreed within 0.05 eV on a centre and 1 point on a share nine times in ten, but another choice of orbitals often changes a share by 10 to 60% of itself, and typically moves a centre by 0.1 eV, or by 0.3 for an early metal's d and 0.7 for a metal's p."}, "notes": ["Our DFT code projects the states on free atoms' orbitals, made orthogonal by Löwdin's method, and our own script averages over energy, so counts and shares are approximate.", "A shell's centre is the mean energy of the middle 80% of its filled states, over all its element's atoms, and its marks are the means around their 10% and 90% points. Its count includes its share of the bonds, so a formally empty shell has one too.", "Energies are from the Fermi level, and states are counted down to −12 eV, or −17 for Ta 5d and W 5d. A shell may have gaps between its marks, so its centre is a mean and needn't be a level. Weight in a distant band can pull a mark far out, and the centre too.", "Densities of states are of both spins, and are converged to about 5%, except beside narrow peaks and in dips. Those at the Fermi level are averaged over about 0.1 eV, so beside a steep edge they take in its tail.", "The rest of the states lies in shells that aren't named, such as most elements' outer s, or in no orbital, as between the atoms. Most metals' empty p shells aren't projected on, so their neighbours' counts and shares take in part of that weight.", "These states are calculated without spin–orbit coupling, which would split Ta 5d and W 5d.", "The remaining notes are on the crystal's structure and ground state.", "r²SCAN puts the magnetic metals Cr, Fe and Co too low in energy beside many of their compounds, so one that has been made can seem unstable, most of all where that element is among its competing phases.", "r²SCAN can give a metal moments that are too large, or that the real one lacks, and can choose the wrong order."], "values": {"filled_shells": {"Ta 5d": {"electrons_per_atom": 4.0, "centre_eV": -2.7, "lower_mark_eV": -4.7, "upper_mark_eV": -0.8}, "W 5d": {"electrons_per_atom": 5.2, "centre_eV": -2.44, "lower_mark_eV": -4.6, "upper_mark_eV": -0.8}, "Fe 3d": {"electrons_per_atom": 6.8, "centre_eV": -2.09, "lower_mark_eV": -3.9, "upper_mark_eV": -0.7}}, "states_at_the_fermi_level_per_eV_per_atom": 0.67, "mean_states_per_eV_per_atom_in_ranges_from_the_fermi_level": {"−1.5 to 0 eV": 1.09, "−0.3 to 0 eV": 0.74, "0 to 0.3 eV": 0.65, "0 to 1.5 eV": 0.66}, "shares_at_the_fermi_level_percent": {"Fe 3d": 41, "Ta 5d": 40, "W 5d": 5, "the rest": 14}, "states_at_the_fermi_level_per_eV_per_atom_of_its_element": {"Ta 5d": 0.53, "W 5d": 0.43, "Fe 3d": 0.65}}, "structure": {"cell": {"a": 4.383, "b": 13.113, "c": 6.187}, "sites": [["Ta", "4k", 0, 0, 0.2561], ["Ta", "8n", 0, 0.3309, 0.2526], ["W", "2b", 0.5, 0, 0], ["Fe", "2c", 0.5, 0, 0.5], ["Fe", "4i", 0, 0.1685, 0], ["Fe", "4j", 0, 0.1675, 0.5]], "relaxed_in": "r²SCAN", "starting_structure": "a calculated one from the Alexandria database"}, "ground_state": {"method": "r²SCAN", "program": "our DFT code", "energy_above_hull_meV_per_atom": 68, "magnetic_order": "ferromagnetic"}, "notes_on_the_results": {"notes": ["Within 1.5 eV of the Fermi level the density of states, per eV and atom and averaged over about 0.1 eV, is highest (1.52) at −1.25 eV. Within 1.5 eV of the Fermi level it is lowest (0.54) at +0.85 eV."]}, "run_times": {"this_property": ["Our DFT code, r²SCAN single point with density of states (12 atoms, 486 k-points, 2,816-point k-mesh for the density of states, spin-polarised): 3.0 min on 16 vCPUs (Intel Xeon)."]}}